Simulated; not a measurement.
{"formula": "Ge3N4", "space_group": "P6_3/m", "property": "point defect", "of": {"defect": "interstitial Ge"}, "method": {"name": "DD-RSH-CAM supercell at one k-point, with the atoms held where r²SCAN left them after a search in PBEsol, and corrected for its size", "program": "VASP 6.6.1, with our DFT code for the band gap and the permittivities, and pydefect 0.10.1 for the correction", "known_error": "This sort of defect wasn't checked systematically, but donors' levels deeper than 0.1 eV were 0.4 eV from measured ones on average, and anion vacancies' 0.2 eV."}, "notes": ["Charges from +4 to 0 were calculated, in a supercell of 84 atoms whose images lie 10.1 Å apart. There, at one mean-value k-point, away from Γ, VASP relaxed 16 defect structures with PBEsol, and then, with r²SCAN, the best at each charge that the defect held. A relaxation stops, often at its first step in the second functional, once it is predicted to gain under 4 meV more in the first or 8 meV in the second, and that gain is counted. One that runs out of steps may have up to 50 meV left. The size correction (after Kumagai and Oba) uses a static permittivity of 9.2 to 9.4 by axis.", "Each charge's spin was chosen in PBEsol, at a k-point that splits degenerate levels, so a higher one may be the true one. Only its likeliest places were calculated, so a lower one may have been missed. Only the nearest neighbours are listed, so longer bonds may be left out.", "The remaining notes are on the crystal's structure and ground state.", "The gap in r²SCAN is typically 20 to 30% too narrow, by our tests."], "caution": "Some of these results are doubtful; see the notes after them.", "values": {"host_band_gap_eV": 4.43, "stable_charges": [4, 3, 2, 1, 0], "further_charges_may_be_stable": true, "transition_levels": [{"charges": "+4/+3", "above_valence_band_eV": 0.02, "below_conduction_band_eV": 4.4}, {"charges": "+3/+2", "above_valence_band_eV": 0.24, "below_conduction_band_eV": 4.19}, {"charges": "+2/+1", "above_valence_band_eV": 2.67, "below_conduction_band_eV": 1.75}, {"charges": "+1/0", "above_valence_band_eV": 4.26, "below_conduction_band_eV": 0.17}]}, "structure": {"cell": {"a": 8.044, "c": 3.08}, "sites": [["Ge", "6h", 0.1714, 0.4063, 0.25], ["N", "2c", "1/3", "2/3", 0.25], ["N", "6h", 0.3306, 0.3028, 0.25]], "relaxed_in": "r²SCAN", "starting_structure": "a calculated one from the Materials Project"}, "ground_state": {"method": "r²SCAN", "program": "our DFT code", "energy_above_hull_meV_per_atom": 0, "magnetic_order": "none"}, "notes_on_the_results": {"notes": ["VASP then ran DD-RSH-CAM on five of the defect's structures and on the perfect cell, with the atoms held. Those are the states that were stable in r²SCAN or might become so, and the hybrid hasn't tested any other charge. The valence-band top is the perfect cell's highest level, moved by r²SCAN's step from its k-point to the true top, and the gap of 4.4 eV is DD-RSH-CAM's by our DFT code. DD-RSH-CAM's share of exact exchange falls from 100% at short range to 21% at long range, which is the inverse of the crystal's electronic permittivity, and is half way between at 0.3 Å.", "As the Fermi level rises through the gap, the defect's charge goes from +4 to +3, then +2, then +1, then 0. (+4/+3) lies 0.02 eV above the valence-band top and 4.40 eV below the conduction-band bottom. (+3/+2) lies 0.24 eV above the valence-band top and 4.19 eV below the conduction-band bottom. (+2/+1) lies 2.67 eV above the valence-band top and 1.75 eV below the conduction-band bottom. (+1/0) lies 4.26 eV above the valence-band top and 0.17 eV below the conduction-band bottom. No negative state was found to be stable in the gap.", "Counting from the valence-band top, the study from r²SCAN's energies, in HSE06's gap of 3.7 eV, has (+2/+1) at 2.27 eV; (+1/0) at 3.61 eV. That puts (+2/+1) 1.43 eV and (+1/0) 0.09 eV below HSE06's conduction-band bottom.", "At a charge of +2, it has 6 N at 2.50 to 2.56 Å and 6 Ge at 3.01 to 3.05 Å. At a charge of +1, with one unpaired electron and 75% of the atoms' spin on one Ge, it has 6 N at 2.63 to 2.66 Å and 6 Ge at 3.02 Å. At a charge of +3, with one unpaired electron and 83% of the atoms' spin on one Ge and two N, it has 4 N at 1.94 to 2.32 Å, and one Ge atom has moved 0.9 Å away from it. At a charge of 0, it has 6 N at 2.64 to 2.80 Å and 6 Ge at 2.95 to 3.02 Å. At a charge of +4, it has 4 N at 1.85 to 2.06 Å, and one Ge atom has moved 1.1 Å away from it.", "At a charge of +4, DD-RSH-CAM leaves a force of 1.2 eV/Å, net of any in the perfect cell, on an atom, so that state might gain up to some tenths of an eV by relaxing.", "No run was made at a negative charge, since the search stops where PBEsol shows no level of the defect's own for more electrons, so such a state isn't ruled out. That near the valence-band top, and at so high a charge, (+4/+3) and (+3/+2) may not lie in the gap at all, given the error of the correction for the cell's size.", "The charge +3 is stable by only 0.11 eV, which is within this method's error, so it may not be stable at all. In the study in r²SCAN, the last hole at a charge of +4 and +3 is bound hardly more deeply, if at all, than one that traps itself in the perfect crystal, which gains 0.29 eV with its self-interaction avoided. So it may belong or pass to the host, and those charges may not be stable."]}, "run_times": {"this_property": ["Our DFT code, r²SCAN DFPT permittivity and Born charges with their ground state (14 atoms, 144 k-points, further k-points of its own for the field's response): 13 s on 16 vCPUs (AMD EPYC).", "Our DFT code, RPA@r²SCAN dielectric matrix at one q-point with its ground state (14 atoms, 3 k-points, 720 empty bands, 150 eV screening cutoff): 8 s on 16 vCPUs (AMD EPYC).", "Our DFT code, DD-RSH-CAM single point (14 atoms, 72 k-points): 27 s on 16 vCPUs (AMD EPYC).", "Our DFT code, r²SCAN single point (14 atoms, 72 k-points): 7 s on 4 vCPUs (AMD EPYC).", "Our DFT code, HSE06 single point (14 atoms, 72 k-points): 19 s on 16 vCPUs (AMD EPYC).", "Our DFT code, r²SCAN single point with band energies (14 atoms, 160 k-points, bands at 4 k-points): 11 s on 4 vCPUs (AMD EPYC).", "Our DFT code, r²SCAN DFPT Γ-point phonons, permittivity and Born charges with their ground state (14 atoms, 144 k-points, further k-points of its own for the field's response): 40 s on 16 vCPUs (AMD EPYC).", "pydefect, finite-size charge corrections, 20 runs: 2 to 4 s each on 4 vCPUs (AMD EPYC), summing to 51 s.", "Its runs, timed or not, include those on the perfect crystal, and the semilocal search for the defect's structures."]}}